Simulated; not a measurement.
{"formula": "AuSeO3", "space_group": "P-1", "property": "spin–orbit splittings at the band edges", "method": {"name": "r²SCAN with spin–orbit coupling", "program": "dft", "known_error": "In our tests on 11 semiconductors with no atom heavier than tellurium, r²SCAN's split-off energies were typically 5% under the measured ones (in Carrier and Wei, arXiv:cond-mat/0403409), while its gaps are usually too narrow, and its spin splittings have had only one test against measurement (Sakano et al., arXiv:1205.3005)."}, "notes": ["The bands, and so the gap, were made self-consistent with spin–orbit coupling, with no atom moved.", "The crystal has an inversion, which with time reversal keeps every level twofold, so no band's spins are split.", "Coordinates of k are in the reciprocal axes of the conventional cell."], "caution": "The crystal's structure or ground state is in some doubt; see the notes after the results.", "structure": {"cell": {"a": 4.79, "b": 5.74, "c": 6.713, "alpha": 106.17, "beta": 94.4, "gamma": 111.46}, "sites": [["Au", "1a", 0, 0, 0], ["Au", "1e", 0.5, 0.5, 0], ["Se", "2i", 0.1206, 0.7297, 0.3563], ["O", "2i", 0.1236, 0.9951, 0.2928], ["O", "2i", 0.168, 0.5441, 0.8304], ["O", "2i", 0.4398, 0.6863, 0.2819]], "relaxed_in": "r²SCAN+rVV10", "starting_structure": "a calculated one from the Alexandria database"}, "values": {"r²SCAN_gap_without_the_coupling_eV": 0.5, "r²SCAN_gap_with_the_coupling_eV": 0.45, "valence_top_at": "near k = (0.5, −0.49, 0.1)", "conduction_bottom_at": "near k = (0.04, −0.42, 0.13)", "valence_spin_splitting_meV": 0, "valence_spin_splitting_coefficient_α_eV_Å": 0, "conduction_spin_splitting_meV": 0, "conduction_spin_splitting_coefficient_α_eV_Å": 0}, "ground_state": {"method": "r²SCAN+rVV10", "program": "dft", "energy_above_hull_meV_per_atom": 68, "magnetic_order": "none"}, "notes_on_the_results": {"notes": ["Without the coupling, neither edge is a threefold level that lies clear of the other bands, so no split-off energy is given.", "The remaining notes are on the crystal's structure and ground state.", "Another structure of this formula, one from Alexandria in space group P-1 too but with its atoms arranged differently, lies 35 meV per atom below the crystal.", "In r²SCAN+rVV10, a gap as narrow as this crystal's is often half the real one, or less."]}, "run_times": {"this_property": ["r²SCAN single point (10 atoms, 60 k-points): 10 s on 4 vCPUs (AMD EPYC).", "r²SCAN single point (10 atoms, 280 k-points): 9 s on 16 vCPUs (AMD EPYC).", "r²SCAN single point with band energies, 2 runs (10 atoms, 144 k-points): 10 s (bands at 61 k-points) and 18 s (bands at 405 k-points) on 16 vCPUs (AMD EPYC).", "r²SCAN single point with band energies (10 atoms, 144 k-points, bands at 15 k-points): 16 s on 4 vCPUs (AMD EPYC).", "r²SCAN+SOC single point with band energies (10 atoms, 100 k-points, with a search for the band edges over many further k-points): 15 s on 16 vCPUs (AMD EPYC).", "Together these used 16 vCPU-minutes."]}}